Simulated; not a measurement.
{"formula": "K2OsO4", "space_group": "C2/m", "property": "band gap", "method": {"name": "HSE06, without phonons or spin–orbit coupling", "program": "dft", "known_error": "In our one test on a magnet of a 4d or 5d metal HSE06's gap was about 2 eV wider than the measured one, and in 44 magnetic insulators of 3d metals it missed by 0.7 eV on average."}, "notes": ["Whether the gap is direct is judged in the zone of the magnetic cell, which is twice as large as the crystal's primitive cell and folds its bands.", "Spin–orbit coupling, which is left out, may change this gap.", "An atomic sphere holds only a third to three quarters of a 4d or 5d ion's spin.", "The remaining notes are on the crystal's structure and ground state.", "The magnetic orders were compared without spin–orbit coupling, which is strong on Os, and can change which is lowest.", "r²SCAN can choose the wrong magnetic order, or give one to a crystal that really has none."], "caution": "The crystal's structure or ground state is in some doubt; see the notes after the results.", "structure": {"cell": {"a": 12.447, "b": 6.027, "c": 7.526, "beta": 116.05}, "sites": [["K", "4i", 0.012, 0, 0.2365], ["K", "4i", 0.3439, 0, 0.2478], ["Os", "4i", 0.3246, 0, 0.7731], ["O", "4i", 0.1653, 0, 0.6239], ["O", "4i", 0.413, 0, 0.639], ["O", "8j", 0.1423, 0.2567, 0.0744]], "relaxed_in": "r²SCAN", "starting_structure": "a calculated one, made by putting other elements into a structure from the Materials Project or the Crystallography Open Database and relaxing it with the learned potential PET-OMat"}, "values": {"band_gap_eV": 2.44, "gap_type": "direct", "least_direct_gap_eV": 2.44, "band_gap_with_spin_orbit_eV": null, "sizes_of_the_largest_moments_within_atomic_spheres_μB": {"Os": 0.71, "O": 0.18}}, "ground_state": {"method": "r²SCAN", "program": "dft", "energy_above_hull_meV_per_atom": 64, "band_gap_eV": 1.24, "band_gap_with_spin_orbit_eV": 1.09, "magnetic_order": "antiferromagnetic", "kind_of_order_is_decided_in_this_method": false}, "notes_on_the_results": {"notes": ["HSE06 with spin–orbit coupling isn't set up here for magnets. The change that the coupling makes in r²SCAN would leave a gap of 2.29 eV, but what it does to this partly filled shell there needn't hold in HSE06.", "The remaining notes are on the crystal's structure and ground state.", "Started from a learned potential's guess instead, DFT relaxes the crystal into another form, with space group C2/m and 18.02 Å³ per atom, which is 10 meV per atom lower.", "The crystal lies 64 meV per atom above another structure of this formula, one from our own calculations in space group Amm2."]}, "run_times": {"this_property": ["HSE06 single point with band energies (28 atoms, 18 k-points, bands at 6 k-points, spin-polarised): 31 s on 32 vCPUs (AMD EPYC)."]}}